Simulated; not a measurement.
{"formula": "HfAl3", "space_group": "I4/mmm", "property": "plasma frequency and Fermi velocity", "method": {"name": "r²SCAN", "program": "The DFT code and BoltzTraP2 26.3.1", "known_error": "In our tests on 28 metals, its plasma frequencies missed the measured ones by 13% in the median and were mostly too high, most of all in the magnets Fe and FeSn, at 1.7 and 2.6 times the measured."}, "notes": ["BoltzTraP2 interpolated the bands from 278 irreducible k-points. The sums over the Fermi surface are at 300 K, without spin–orbit coupling. The plasma frequency is Drude's, unscreened. All electrons are taken to have one mean free path λ, which isn't calculated. Correlations that make electrons heavier are left out."], "caution": "The crystal's structure or ground state is in some doubt; see the notes after the results.", "structure": {"cell": {"a": 3.921, "c": 8.858}, "sites": [["Hf", "2a", 0, 0, 0], ["Al", "2b", 0, 0, 0.5], ["Al", "4d", 0, 0.5, 0.25]], "relaxed_in": "r²SCAN", "starting_structure": "a calculated one from the Materials Project"}, "values": {"plasma_frequency_eV": 5.03, "rms_fermi_velocity_1e5_m_per_s": 7.56, "resistivity_times_mean_free_path_1e-16_ohm_m2": 15.2, "lowest_plasma_frequency_eV": 4.76, "highest_plasma_frequency_eV": 5.17, "resistivity_times_mean_free_path_along_best_axis_1e-16_ohm_m2": 14.8, "resistivity_times_mean_free_path_along_worst_axis_1e-16_ohm_m2": 16.0}, "ground_state": {"method": "r²SCAN", "program": "dft", "energy_above_hull_meV_per_atom": 14, "magnetic_order": "none"}, "notes_on_the_results": {"notes": ["The plasma frequency is 5.17 eV in the ab plane and 4.76 along c, with a root mean square of 5.03. On their own k-mesh, these sums have 0.29 states per eV and atom at the Fermi level.", "The resistivity times λ is 14.8 × 10⁻¹⁶ Ω m² in the ab plane and 16.0 along c, with a harmonic mean of 15.2.", "The remaining notes are on the crystal's structure and ground state.", "The crystal lies 14 meV per atom above another structure of this formula, one from the Materials Project in space group I4/mmm too but with its atoms arranged differently."]}, "run_times": {"this_property": ["r²SCAN single point with band energies, 3 runs (4 atoms, 600 k-points): from 6 s (bands at 114 k-points) to 8 s (bands at 320 k-points) on 4 vCPUs (AMD EPYC), summing to 22 s.", "BoltzTraP2, band interpolation and Boltzmann transport, 2 runs (4 atoms, 3 bands): 7 s (114 irreducible k-points) and 7 s (278 irreducible k-points) on 4 vCPUs (AMD EPYC).", "Together these used 2.4 vCPU-minutes."]}}